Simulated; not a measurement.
{"formula": "Cs5GeP3", "space_group": "Pnma", "property": "Bader charges", "method": {"name": "r²SCAN+rVV10, with Bader's analysis of the density", "program": "our DFT code", "known_error": "In our tests on over 100 crystals, our DFT code's and VASP's mean charges of an element differed by 0.01 e in the median, and by about 0.3 e at most, in perchlorates, where our DFT code's match a calculation with all the electrons."}, "notes": ["A Bader charge is not an oxidation state: in a salt it's usually smaller, and in an alloy it also counts how the atoms share the space.", "Our own script averages the atoms' charges, and gives any maximum of the density on a bond between two like atoms of a non-metal or metalloid to those atoms."], "caution": "The crystal's structure or ground state is in some doubt; see the notes after the results.", "structure": {"cell": {"a": 14.172, "b": 5.95, "c": 15.508}, "sites": [["Cs", "4c", 0.0468, 0.25, 0.1554], ["Cs", "4c", 0.0627, 0.25, 0.4517], ["Cs", "4c", 0.1202, 0.25, 0.6876], ["Cs", "4c", 0.2762, 0.25, 0.2954], ["Cs", "4c", 0.3546, 0.25, 0.5508], ["Ge", "4c", 0.261, 0.25, 0.9348], ["P", "4c", 0.103, 0.25, 0.9139], ["P", "4c", 0.3084, 0.25, 0.0739], ["P", "4c", 0.3663, 0.25, 0.8241]], "relaxed_in": "r²SCAN+rVV10", "starting_structure": "a measured one from the Crystallography Open Database"}, "values": {"mean_charges_e": {"Cs": 0.7, "Ge": 0.4, "P": -1.3}, "mean_basin_volumes_Å3": {"Cs": 37.1, "Ge": 20.6, "P": 40.3}}, "ground_state": {"method": "r²SCAN+rVV10", "program": "our DFT code", "energy_above_hull_meV_per_atom": 0, "magnetic_order": "none"}, "notes_on_the_results": {"notes": ["The remaining notes are on the crystal's structure and ground state.", "At its size, the gap in r²SCAN+rVV10 is typically 20 to 40% too narrow, by our tests, and can be under half the real one."]}, "run_times": {"this_property": ["Our DFT code, r²SCAN+rVV10 single point with Bader charges (36 atoms, 32 k-points): 41 s on 16 vCPUs (AMD EPYC)."]}}